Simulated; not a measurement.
{"formula": "Sc2O3", "space_group": "C2/m", "property": "point defect", "of": {"defect": "interstitial O"}, "method": {"name": "HSE06 supercell at one k-point, with the atoms held where r²SCAN left them after a search in PBEsol, and corrected for its size", "program": "VASP 6.6.1, with our DFT code for the band gap and the permittivities, and pydefect 0.10.1 for the correction"}, "notes": ["Charges from +2 to −2 were calculated, in a supercell of 75 atoms whose images lie 9.5 Å apart. There, at one mean-value k-point, away from Γ, VASP relaxed 19 defect structures with PBEsol, and then, with r²SCAN, the best at each charge that the defect held. A relaxation stops, often at its first step in the second functional, once it is predicted to gain under 4 meV more in the first or 8 meV in the second, and that gain is counted. One that runs out of steps may have up to 50 meV left. The size correction (after Kumagai and Oba) uses a static permittivity of 22 to 26 by axis.", "Only its likeliest places were calculated, so a lower one may have been missed. Only the nearest neighbours are listed, so longer bonds may be left out.", "The remaining notes are on the crystal's structure and ground state.", "The gap in r²SCAN is typically 20 to 30% too narrow, by our tests."], "caution": "Some of these results are doubtful; see the notes after them.", "structure": {"cell": {"a": 13.244, "b": 3.192, "c": 7.995, "beta": 100.61}, "sites": [["Sc", "4i", 0.1358, 0, 0.4867], ["Sc", "4i", 0.1917, 0, 0.1365], ["Sc", "4i", 0.4689, 0, 0.184], ["O", "2a", 0, 0, 0], ["O", "4i", 0.033, 0, 0.6586], ["O", "4i", 0.2907, 0, 0.3785], ["O", "4i", 0.3263, 0, 0.0349], ["O", "4i", 0.3741, 0, 0.7206]], "relaxed_in": "r²SCAN", "starting_structure": "a calculated one from the Open Quantum Materials Database"}, "values": {"host_band_gap_eV": 5.23, "stable_charges": [2, 0, -2], "further_charges_may_be_stable": true, "transition_levels": [{"charges": "+2/0", "above_valence_band_eV": 0.91, "below_conduction_band_eV": 4.31}, {"charges": "0/-2", "above_valence_band_eV": 2.41, "below_conduction_band_eV": 2.82}]}, "ground_state": {"method": "r²SCAN", "program": "our DFT code", "energy_above_hull_meV_per_atom": 66, "magnetic_order": "none"}, "notes_on_the_results": {"notes": ["VASP then ran HSE06 on five of the defect's structures and on the perfect cell, with the atoms held. Those are the states that were stable in r²SCAN or might become so, and the hybrid hasn't tested any other charge. The valence-band top is the perfect cell's highest level, moved by r²SCAN's step from its k-point to the true top, and the gap of 5.2 eV is HSE06's by our DFT code.", "As the Fermi level rises through the gap, the defect's charge goes from +2 to 0, then −2. (+2/0) lies 0.91 eV above the valence-band top and 4.31 eV below the conduction-band bottom. It takes more than one electron at once, but there the charge +1 lies 0.07 eV higher, so near that a negative U isn't shown. (0/−2) lies 2.41 eV above the valence-band top and 2.82 eV below the conduction-band bottom. It takes more than one electron at once (negative U), and there the charge −1 lies 0.65 eV higher.", "Counting from the valence-band top, the study from r²SCAN's energies, in the same gap, has (+2/+1) at 0.77 eV; (+1/0) at 0.86 eV; (0/−2) at 2.24 eV.", "At a charge of −2, it has 5 Sc at 2.10 to 2.33 Å and 5 O at 2.31 to 2.45 Å. At a charge of 0, it has 1 O at 1.47 Å, and one O atom has moved 0.7 Å away from it. At a charge of +2, it has 2 O at 1.48 Å.", "At a charge of +2, HSE06 leaves a force of 1.4 eV/Å, net of any in the perfect cell, on an atom, so that state might gain up to some tenths of an eV by relaxing.", "HSE06 often makes so wide a gap too narrow, by a few tenths of an eV or, in the widest, by over 2 eV, so levels may lie further from one edge or both than is given, and one just inside the true gap may be missed.", "The remaining notes are on the crystal's structure and ground state.", "The crystal lies 66 meV per atom above another structure of this formula, a measured one (COD 4501808) in space group Ia-3."], "on_the_method": {"known_error": "This sort of defect wasn't checked systematically, but donors' levels deeper than 0.1 eV were 0.3 eV from measured ones on average, and anion vacancies' 0.5 eV."}}, "run_times": {"this_property": ["Our DFT code, r²SCAN single point (15 atoms, 60 k-points): 5 s on 4 vCPUs (Intel Xeon 6975P-C).", "Our DFT code, HSE06 single point with band energies (15 atoms, 36 k-points, bands at 4 k-points): 59 s on 16 vCPUs (AMD EPYC).", "Our DFT code, r²SCAN single point with band energies (15 atoms, 144 k-points, bands at 4 k-points): 13 s on 4 vCPUs (Intel Xeon 6975P-C).", "Our DFT code, r²SCAN DFPT Γ-point phonons, permittivity and Born charges with their ground state (15 atoms, 60 k-points, further k-points of its own for the field's response): 23 s on 16 vCPUs (AMD EPYC).", "pydefect, finite-size charge corrections, 21 runs: 2 to 4 s each on 4 vCPUs, summing to 46 s.", "Its runs, timed or not, include those on the perfect crystal, and the semilocal search for the defect's structures."]}}